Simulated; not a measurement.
{"formula": "Zn2TeS", "space_group": "Cm", "property": "point defect", "of": {"defect": "Li on Zn's site", "site": ["Zn", "2a", 0.7437, 0, 0.2031]}, "method": {"name": "HSE06 supercell at one k-point, with the atoms held where r²SCAN left them after a search in PBEsol, and corrected for its size", "program": "VASP 6.6.1, with our DFT code for the band gap and the permittivities, and pydefect 0.10.1 for the correction"}, "notes": ["Only the nearest neighbours are listed, so longer bonds may be left out.", "A shallow level's depth isn't the hybrid's own, since the model takes its mass and permittivity from the study in r²SCAN.", "The remaining notes are on the crystal's structure and ground state.", "The gap in r²SCAN is typically 20 to 30% too narrow, by our tests."], "caution": "Some of these results are doubtful; see the notes after them.", "structure": {"cell": {"a": 13.464, "b": 4.078, "c": 7.037, "beta": 100.39}, "sites": [["Zn", "2a", 0, 0, 0], ["Zn", "2a", 0.2278, 0, 0.748], ["Zn", "2a", 0.4718, 0, 0.4433], ["Zn", "2a", 0.7437, 0, 0.2031], ["Te", "2a", 0.4256, 0, 0.7915], ["Te", "2a", 0.6692, 0, 0.5256], ["S", "2a", 0.1784, 0, 0.0482], ["S", "2a", 0.921, 0, 0.275]], "relaxed_in": "r²SCAN", "starting_structure": "a calculated one from the Alexandria database"}, "values": {"host_band_gap_eV": 2.1, "stable_charges": [0, -1], "transition_levels": [{"charges": "0/-1", "above_valence_band_eV": 0.05, "below_conduction_band_eV": 2.06, "kind": "shallow acceptor"}]}, "ground_state": {"method": "r²SCAN", "program": "our DFT code", "energy_above_hull_meV_per_atom": 50, "magnetic_order": "none"}, "notes_on_the_results": {"notes": ["Charges from +1 to −1 were calculated, in a supercell of 48 atoms whose images lie 10.7 Å apart. There, at one mean-value k-point, away from Γ, VASP relaxed twelve defect structures with PBEsol, and then, with r²SCAN, the best at each charge that the defect held. A relaxation stops, often at its first step in the second functional, once it is predicted to gain under 4 meV more in the first or 8 meV in the second, and that gain is counted. One that runs out of steps may have up to 50 meV left. The size correction (after Kumagai and Oba) uses a static permittivity of 9.8 to 10.2 by axis. Of three sites it is on the one that is lowest at a charge of −1, by 0.21 and 0.37 eV in PBEsol. Its other charges were started only there, and on another site its levels may differ. Of the four sites that Zn has, only three were calculated.", "VASP then ran HSE06 on two of the defect's structures and on the perfect cell, with the atoms held. Those are the states that were stable in r²SCAN or might become so, and the hybrid hasn't tested any other charge. The valence-band top is the perfect cell's highest level, moved by r²SCAN's step from its k-point to the true top, and the gap of 2.1 eV is HSE06's by our DFT code. These values leave out spin–orbit coupling, which narrows the ground state's gap by 0.10 eV.", "As the Fermi level rises through the gap, the defect's charge goes from 0 to −1. (0/−1) is shallow: no deeper state of its hole was found, and a hydrogen-like model with a calculated band mass of 0.34 free-electron masses binds it by roughly 0.046 eV. No positive state was found to be stable in the gap.", "Counting from the valence-band top, the study from r²SCAN's energies, in the same gap, has (0/−1) shallow, about 0.046 eV from the valence-band top by a hydrogen-like model.", "At a charge of −1, it has 3 S at 2.39 to 2.47 Å and 1 Te at 2.74 Å, where Zn had 3 S at 2.35 to 2.40 Å and 1 Te at 2.64 Å.", "In HSE06 some of the charge is in a band at a charge of 0, so that state is left out.", "These further numbers aren't settled. A state at a charge of 0 isn't counted, since some of the charge is in a band. If it is counted, then by HSE06's own states, at 0 and −1, (0/−1) lies 0.07 eV inside the valence band. The energy of so spread a hole depends on the cell. At its one k-point, the perfect crystal's highest filled level lies 0.42 eV below the valence-band top, and the hole gains up to 0.11 eV by exchange with itself."], "on_the_method": {"known_error": "Only two deep acceptors' levels were checked, which were 0.06 and 0.13 eV deeper than measured."}}, "run_times": {"this_property": ["Our DFT code, r²SCAN single point (8 atoms, 60 k-points): 5 s on 4 vCPUs (Intel Xeon 6975P-C).", "Our DFT code, HSE06 single point with band energies (8 atoms, 64 k-points, bands at 1 k-point): 79 s on 16 vCPUs (AMD EPYC).", "Our DFT code, r²SCAN single point with band energies (8 atoms, 96 k-points, bands at 4 k-points): 18 s on 4 vCPUs (Intel Xeon Platinum 8488C).", "Our DFT code, r²SCAN DFPT Γ-point phonons, permittivity and Born charges with their ground state (8 atoms, 80 k-points, 640-point k-mesh for the density and further k-points of its own for the field's response): 95 s on 16 vCPUs (AMD EPYC).", "pydefect, finite-size charge corrections, 12 runs: 2 to 3 s each on 4 vCPUs (AMD EPYC), summing to 33 s.", "Its runs, timed or not, include those on the perfect crystal, and the semilocal search for the defect's structures."]}}